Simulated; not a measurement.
{"formula": "Co(NH3)6(SeCN)Cl2", "space_group": "C2/m", "property": "refractive index and optical absorption", "method": {"name": "r²SCAN+rVV10 by independent particles, moved to HSE06's gap, without excitons, local fields, phonons or spin–orbit coupling", "program": "dft"}, "notes": ["The onsets rest on HSE06's gap, which is too narrow in such crystals, and leave out excitons, which lower a real edge and so take back much of that error, or reverse it. In our two tests, that gap lay 0.3 and 0.4 eV above the measured edge of absorption.", "The remaining notes are on the crystal's structure and ground state.", "In a crystal of molecules, the gap in r²SCAN+rVV10 was typically 35 to 45% narrower than by G₀W₀ in our tests.", "r²SCAN puts the magnetic metals Cr, Fe and Co too low in energy beside many of their compounds, so this crystal's energy above the hull may be too high."], "caution": "Some of these results are doubtful; see the notes after them.", "structure": {"cell": {"a": 12.822, "b": 7.066, "c": 13.85, "beta": 115.55}, "sites": [["Co", "2a", 0, 0, 0], ["Co", "2d", 0, 0.5, 0.5], ["C", "4i", 0.2291, 0, 0.8058], ["N", "4i", 0.0748, 0, 0.1565], ["N", "4i", 0.1418, 0, 0.8133], ["N", "4i", 0.3979, 0, 0.5707], ["N", "8j", 0.0919, 0.3, 0.5982], ["N", "8j", 0.108, 0.1928, 0.9976], ["H", "4i", 0.0142, 0, 0.1865], ["H", "4i", 0.3115, 0, 0.518], ["H", "8j", 0.0908, 0.3843, 0.3818], ["H", "8j", 0.039, 0.1907, 0.598], ["H", "8j", 0.0962, 0.3183, 0.0282], ["H", "8j", 0.1046, 0.22, 0.9238], ["H", "8j", 0.1317, 0.3454, 0.6761], ["H", "8j", 0.1252, 0.1165, 0.1878], ["H", "8j", 0.1523, 0.2419, 0.5776], ["H", "8j", 0.1911, 0.152, 0.0463], ["Se", "4i", 0.3659, 0, 0.7981], ["Cl", "4i", 0.1239, 0, 0.4206], ["Cl", "4i", 0.3522, 0, 0.1704]], "relaxed_in": "r²SCAN+rVV10", "starting_structure": "a measured one from the Crystallography Open Database"}, "values": {"refractive_index_at_long_wavelengths": 1.74, "electronic_permittivity": 3.01, "refractive_index_at_589_nm": 1.77, "refractive_index_at_589_nm_by_polarisation": {"along b": 1.71, "nearly perpendicular to the ab plane": 1.72, "at 7° from a": 1.88}, "birefringence_at_long_wavelengths": 0.153, "birefringence_at_589_nm": 0.169, "abbe_number": 33, "onset_of_direct_absorption_at_1_per_μm_eV": 4.35, "onset_above_band_gap_eV": 0.15, "onset_of_direct_absorption_at_10_per_μm_eV": 4.49, "direct_absorption_at_589_nm_per_μm": 0, "efficiency_of_an_ideal_solar_cell_0.5_μm_thick_by_direct_absorption_percent": 0.0}, "ground_state": {"method": "r²SCAN+rVV10", "program": "dft", "energy_above_hull_meV_per_atom": 3, "magnetic_order": "none"}, "notes_on_the_results": {"notes": ["The shift to HSE06's gap, of 1.20 eV, is probably set by d or f levels. It would then be false for the other transitions, and this spectrum far from the real one.", "Every transition is moved up by 1.20 eV, which makes the least direct gap 4.28 eV, as in HSE06. The band gap in HSE06 is 4.20 eV, and without phonons nothing is absorbed between the two.", "The transition across r²SCAN+rVV10's least direct gap, at Γ, is forbidden or nearly so: its Kane energy 2|p|²/m is under 0.01 eV. The first transition at that point whose mean Kane energy is 1 eV or more lies 2.43 eV higher.", "Some polarisation reaches 1 per μm at 4.33 eV, and at 4.41 eV all of them do, a spread of 0.08 eV. The first polarisation lies at 57° from c and the last along b, 90° apart.", "Up to 11 eV, the mean ε₂, smoothed by 0.1 eV, has peaks of 0.79 at 4.5 eV, 1.0 at 5.6 eV, 4.5 at 6.9 eV and 5.1 at 7.4 eV.", "If this gap lies between the filled and the empty d levels of Co, HSE06 may overstate it, since in pyrite it sets such levels over 1 eV farther apart than GW does (Zhang and Jiang, 2021, Front. Chem. 9, 747972). The onsets would then be too high, and the index too low."], "on_the_method": {"known_error": "In our test on pyrite, in which so large a shift was set by d levels, this method put the edge of absorption over 1 eV too high."}}, "run_times": {"this_property": ["HSE06 single point with band energies (60 atoms, 15 k-points, bands at 6 k-points): 21 s on 16 vCPUs (AMD EPYC).", "r²SCAN+rVV10 single point with independent-particle optics (60 atoms, 32 k-points, 8-point k-mesh for the optics, 255 bands, k·p interpolation between the k-points): 43 s on 16 vCPUs (AMD EPYC).", "r²SCAN+rVV10 single point with independent-particle optics (60 atoms, 32 k-points, 1 k-point for the optics, 93 empty bands): 33 s on 16 vCPUs (AMD EPYC).", "Together these used 26 vCPU-minutes."]}}